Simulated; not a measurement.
{"formula": "InGaTe2", "space_group": "I4/mcm", "property": "phonon-limited electrical resistivity", "method": {"name": "An attempt at harmonic phonons and their coupling to the electrons by linear response in PBEsol, with spin–orbit coupling", "program": "dft", "known_error": "In our tests on 16 heavy metals it gave 0.6 to 1.3 times the measured resistivities, and typically 0.85 times."}, "notes": ["The second relaxation and the linear response have no dispersion forces.", "The second relaxation has no spin–orbit coupling.", "It's in PBEsol since we don't run r²SCAN's linear response with spin–orbit coupling."], "caution": "The crystal's structure or ground state is in some doubt; see the notes after the results.", "values": {"resistivity_300K_microohm_cm": null}, "structure": {"cell": {"a": 8.41, "c": 6.743}, "sites": [["In", "4a", 0, 0, 0.25], ["Ga", "4b", 0, 0.5, 0.25], ["Te", "8h", 0.1717, 0.6717, 0]], "relaxed_in": "r²SCAN+rVV10", "starting_structure": "a calculated one from the Materials Project"}, "ground_state": {"method": "r²SCAN+rVV10", "program": "dft", "energy_above_hull_meV_per_atom": 79, "magnetic_order": "none"}, "notes_on_the_results": {"notes": ["No value is given. In PBEsol it has an imaginary harmonic phonon, of 2.9i meV at Γ. The crystal may distort, or be held by its atoms' own motion, or the functional may be wrong. A mode this small can also come from too few k-points. In that phonon, Te has 62% of the atoms' mean square displacement and In 38%. That displacement is 62% in the plane of a and b and 38% along c. Of the mean square motion between Te and its nearest neighbours (Ga), nearly all is across the bonds. For the linear response, the crystal was first relaxed again in PBEsol, where its volume is 4.5% smaller.", "The remaining notes are on the crystal's structure and ground state.", "The ground state's bands, in r²SCAN+rVV10, touch or overlap only slightly, and that functional can close a real gap."]}, "run_times": {"this_property": ["PBEsol single point (8 atoms, 45 k-points): 5 s on 4 vCPUs (AMD EPYC).", "PBEsol relaxation, 3 runs (8 atoms): from 16 s (96 k-points, 6 steps) to 25 s (360 k-points, 5 steps) on 4 vCPUs (AMD EPYC), summing to 58 s.", "PBEsol+SOC DFPT electron–phonon coupling with its ground state, Boltzmann resistivity and Eliashberg equations, stopped early after an imaginary phonon (8 atoms, 4×4×4 k-mesh, 2×2×2 q-mesh): 6.0 min on 60 vCPUs (Intel Xeon).", "Together these used 6.1 vCPU-hours."]}}